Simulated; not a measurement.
{"formula": "MoFe6Al5", "space_group": "Immm", "property": "plasma frequency and Fermi velocity", "method": {"name": "r²SCAN", "program": "The DFT code and BoltzTraP2 26.3.1", "known_error": "In our tests on 28 metals, its plasma frequencies missed the measured ones by 13% in the median and were mostly too high, most of all in the magnets Fe and FeSn, at 1.7 and 2.6 times the measured."}, "notes": ["BoltzTraP2 interpolated the bands from 12178 irreducible k-points. The sums over the Fermi surface are at 300 K, without spin–orbit coupling, averaged over magnetic domains. The plasma frequency is Drude's, unscreened. All electrons are taken to have one mean free path λ, which isn't calculated. Correlations that make electrons heavier are left out.", "These are the figures of the magnetic order that is given, and can change much with that order.", "The remaining notes are on the crystal's structure and ground state.", "r²SCAN puts the magnetic metals Cr, Fe and Co too low in energy beside many of their compounds, so one that has been made can seem unstable, most of all where that element is among its competing phases.", "r²SCAN can give a metal moments that are too large, or that the real one lacks, and can choose the wrong order."], "caution": "The crystal's structure or ground state is in some doubt; see the notes after the results.", "values": {"plasma_frequency_eV": 2.08, "rms_fermi_velocity_1e5_m_per_s": 1.95, "resistivity_times_mean_free_path_1e-16_ohm_m2": 24.0, "lowest_plasma_frequency_eV": 1.87, "highest_plasma_frequency_eV": 2.43, "resistivity_times_mean_free_path_along_best_axis_1e-16_ohm_m2": 17.3, "resistivity_times_mean_free_path_along_worst_axis_1e-16_ohm_m2": 29.8}, "structure": {"cell": {"a": 4.27, "b": 5.579, "c": 12.772}, "sites": [["Mo", "2a", 0, 0, 0], ["Fe", "4h", 0, 0.2392, 0.5], ["Fe", "8l", 0, 0.2586, 0.1655], ["Al", "2d", 0.5, 0, 0.5], ["Al", "4i", 0, 0, 0.3277], ["Al", "4j", 0.5, 0, 0.1644]], "relaxed_in": "r²SCAN", "starting_structure": "a calculated one from the Alexandria database"}, "ground_state": {"method": "r²SCAN", "program": "dft", "energy_above_hull_meV_per_atom": 116, "magnetic_order": "antiferromagnetic"}, "notes_on_the_results": {"notes": ["The plasma frequency is 2.43 eV along b, 1.89 along a and 1.87 along c, with a root mean square of 2.08. On their own k-mesh, these sums have 0.55 states per eV and atom at the Fermi level.", "The resistivity times λ is 17.3 × 10⁻¹⁶ Ω m² along b, 29.7 along a and 29.8 along c, with a harmonic mean of 24.0.", "The remaining notes are on the crystal's structure and ground state.", "Another structure of this formula, one from Alexandria in space group C2/m, lies 8 meV per atom below the crystal.", "In its magnetic order, a distortion strains the crystal by up to 2.1% and shifts atoms by up to 0.02 Å, which is averaged out in the structure that is given."]}, "run_times": {"this_property": ["r²SCAN single point with band energies, 62 runs (24 atoms, 288 k-points, spin-polarised): from 63 s (bands at 72 k-points) to 2.1 min (bands at 347 k-points) on 16 vCPUs, summing to 99 min.", "BoltzTraP2, band interpolation and Boltzmann transport, 4 runs (24 atoms, 20 bands): from 7 s (218 irreducible k-points) to 19 s (1,418 irreducible k-points) on 4 vCPUs (AMD EPYC), summing to 44 s.", "BoltzTraP2, band interpolation and Boltzmann transport, 2 runs (24 atoms, 20 bands): 4.2 min (4,450 irreducible k-points) and 8.3 min (12,178 irreducible k-points) on 32 vCPUs.", "Together these used 33 vCPU-hours."]}}